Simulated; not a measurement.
{"formula": "ScCrMn", "space_group": "Amm2", "property": "magnetic ground state among collinear orders", "method": {"name": "r²SCAN", "program": "dft", "known_error": "On metals of V to Ni other than oxides and halides in our tests, it told rightly whether a magnet has a net moment or is an antiferromagnet in 82 of 96, made strong magnets' net moments 14% too large on average, and gave moments to 13 of 22 that have no magnetic order. Its competing phases and elements may have used any of our builds. Put on one zero, their energies agreed within 0.13 meV per atom in nine of ten, but about one magnetic run in fifty ended in another state."}, "notes": ["The moments are spins alone, and a site's is that within a sphere whose radius is about 0.4 of its atom's shortest bond.", "A label such as Sc2 counts that element's sites, in the structure's order.", "r²SCAN puts the magnetic metals Cr, Fe and Co too low in energy beside many of their compounds, so one that has been made can seem unstable, most of all where that element is among its competing phases.", "Plain r²SCAN's moments in the antiferromagnetic metals that we tested were about right where the measured ones are large, but 1 to 2 μB too high where those are about 2 μB or less. Plain r²SCAN also gives moments, small or large, to many metals that have no magnetic order.", "r²SCAN's large moments on Cr or Mn made several metals' volumes over 5% too large in our tests."], "caution": "Some of these results are doubtful; see the notes after them.", "structure": {"cell": {"a": 8.544, "b": 5.302, "c": 9.301}, "sites": [["Sc", "4c", 0.1845, 0, 0], ["Sc", "4c", 0.3106, 0, 0.3263], ["Cr", "4c", 0.2525, 0, 0.6609], ["Cr", "4d", 0, 0.2348, 0.2511], ["Mn", "2a", 0, 0, 0.4985], ["Mn", "2b", 0.5, 0, 0.8269], ["Mn", "4e", 0.5, 0.2401, 0.0738]], "relaxed_in": "r²SCAN", "starting_structure": "a calculated one from the Materials Project"}, "values": {"magnetic_order": "antiferromagnetic", "kind_of_order_is_decided_in_this_method": true, "net_moment_μB_per_formula_unit": 0.0, "site_moments_μB": {"Sc2": [0.08, -0.08], "Cr1": [3.1, -3.1], "Cr2": [3.01, -3.01], "Mn1": [3.46, -3.46], "Mn2": [3.58, -3.58], "Mn3": [3.61, -3.61, 3.58, -3.58]}, "list_of_orders": [{"order": "spins opposed in all of the Cr2–Mn1 pairs at 2.53 Å, all of the Cr1–Mn3 pairs at 2.62 Å and all of the Cr1–Mn2 pairs at 2.69 Å", "energy_meV_per_magnetic_atom": -529}, {"order": "the ground state's order (spins opposed in half of the Cr2–Mn1 pairs at 2.53 Å and all of the Cr1–Mn3 pairs at 2.62 Å)", "energy_meV_per_magnetic_atom": -496}, {"order": "spins opposed in all of the Cr2–Mn1 pairs at 2.53 Å, all of the Cr1–Mn3 pairs at 2.62 Å and none of the Cr1–Mn2 pairs at 2.69 Å", "energy_meV_per_magnetic_atom": -456}, {"order": "Cr opposed to Mn (spins opposed in all of the Cr2–Mn1 pairs at 2.53 Å, all of the Cr1–Mn3 pairs at 2.62 Å and all of the Cr1–Mn2 pairs at 2.69 Å)", "energy_meV_per_magnetic_atom": -357}, {"order": "parallel spins on Cr1, Cr2, Mn1, Mn2 and Mn3 with Sc2 opposed", "energy_meV_per_magnetic_atom": 0}]}, "ground_state": {"method": "r²SCAN", "program": "dft", "energy_above_hull_meV_per_atom": 44}, "notes_on_the_results": {"notes": ["By their coarse meshes of k-points, the list's energies can be several meV off.", "Spins are opposed in all of the Cr2–Cr2 pairs at 2.49 Å and in all of the Mn3–Mn3 pairs at 2.55 Å.", "This is the lowest state found from 86 collinear starts. The list's distances and energies, per Cr or Mn atom, are from rougher runs with fewer k-points, on one structure from earlier in the search, far from the final one. With the two compared states relaxed and with the full k-points, this state lies 149 meV per Cr or Mn atom below the state that parallel spins led to. The order that is lowest in the list ends 13.3 meV per Cr or Mn atom above this one. Some spins of a parallel start turned over by themselves, so there is no relaxed parallel state to compare with. The list leaves out further states, from −449 up.", "In its magnetic order, a distortion strains the crystal by up to 1.1% and shifts atoms by up to 0.08 Å, which is averaged out in the structure that is given."]}}